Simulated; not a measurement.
{"formula": "SrLaSn6", "space_group": "P4/mmm", "property": "plasma frequency and Fermi velocity", "method": {"name": "r²SCAN", "program": "The DFT code and BoltzTraP2 26.3.1", "known_error": "In our tests on 28 metals, its plasma frequencies missed the measured ones by 13% in the median and were mostly too high, most of all in the magnets Fe and FeSn, at 1.7 and 2.6 times the measured."}, "notes": ["BoltzTraP2 interpolated the bands from 3990 irreducible k-points. The sums over the Fermi surface are at 300 K, without spin–orbit coupling. The plasma frequency is Drude's, unscreened. All electrons are taken to have one mean free path λ, which isn't calculated. Correlations that make electrons heavier are left out.", "The remaining notes are on the crystal's structure and ground state.", "r²SCAN puts grey tin, the reference for Sn, about 0.1 eV per atom too far below white tin, the metal (against the real difference in Mehl et al., arXiv:2010.07168). So a metal's formation energy can be about 0.1 eV too high for each Sn atom, as our fit to measured intermetallics also finds, with a wide scatter. That changes its energy above the hull only where elemental Sn is a competing phase."], "structure": {"cell": {"a": 4.804, "c": 9.7}, "sites": [["Sr", "1a", 0, 0, 0], ["La", "1b", 0, 0, 0.5], ["Sn", "1c", 0.5, 0.5, 0], ["Sn", "1d", 0.5, 0.5, 0.5], ["Sn", "4i", 0, 0.5, 0.2507]], "relaxed_in": "r²SCAN", "starting_structure": "a calculated one from the Alexandria database"}, "values": {"plasma_frequency_eV": 6.09, "rms_fermi_velocity_1e5_m_per_s": 9.01, "resistivity_times_mean_free_path_1e-16_ohm_m2": 12.8, "lowest_plasma_frequency_eV": 5.91, "highest_plasma_frequency_eV": 6.44, "resistivity_times_mean_free_path_along_best_axis_1e-16_ohm_m2": 11.7, "resistivity_times_mean_free_path_along_worst_axis_1e-16_ohm_m2": 13.5}, "ground_state": {"method": "r²SCAN", "program": "dft", "energy_above_hull_meV_per_atom": 39, "magnetic_order": "none"}, "notes_on_the_results": {"notes": ["The plasma frequency is 5.91 eV in the ab plane and 6.44 along c, with a root mean square of 6.09. On their own k-mesh, these sums have 0.49 states per eV and atom at the Fermi level.", "The resistivity times λ is 13.5 × 10⁻¹⁶ Ω m² in the ab plane and 11.7 along c, with a harmonic mean of 12.8."]}, "run_times": {"this_property": ["r²SCAN single point with band energies, 2 runs (8 atoms, 192 k-points): 13 s (bands at 50 k-points) and 21 s (bands at 105 k-points) on 4 vCPUs (AMD EPYC).", "r²SCAN single point with band energies, 10 runs (8 atoms, 192 k-points): from 11 s (bands at 243 k-points) to 43 s (bands at 1,995 k-points) on 16 vCPUs (AMD EPYC), summing to 3.5 min.", "BoltzTraP2, band interpolation and Boltzmann transport, 5 runs (8 atoms, 6 bands): from 6 s (50 irreducible k-points) to 21 s (1,470 irreducible k-points) on 4 vCPUs (Intel Xeon), summing to 59 s.", "BoltzTraP2, band interpolation and Boltzmann transport (8 atoms, 6 bands, 3,990 irreducible k-points): 92 s on 32 vCPUs (AMD EPYC).", "Together these used 1.9 vCPU-hours."]}}